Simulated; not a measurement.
{"material": "amorphous SiO₂/largely crystalline HfO₂ with an oxide layer of 50% B and 50% Ca", "family": "dipole layers between amorphous silica and largely crystalline hafnia", "design": {"dopant": "Ca", "codopant": "B", "share": 50}, "added_cations_1e14_per_cm2": {"B": 3.63, "Ca": 3.63}, "method": "Learned potentials made this structure. NEP89 quenched the two films, and PET-MAD relaxed them, and then, with every mass set to 25 u, melted the middle of the stack at 5000 K, held it at 3200 K for 4.5 ps, cooled it to 1400 K in 9 ps and then to 100 K, and relaxed it. r²SCAN at 500 eV (PAW, Γ point, dipole correction) then relaxed it for up to 12 steps, towards 0.12 eV/Å. Atoms tagged 0 stayed where the potentials put them, and those tagged 2 moved as one body. The undoped stacks' and crystalline oxides' values were calculated beforehand in the DFT code, with the same PAW files. A threshold shift is the vacuum step of a blank, which is the same stack with a layer of HfO₂, less this stack's.", "check_against_measurements": "This method missed its check: for six elements, differences between mean shifts were 0.32 V off, where 0.25 was allowed and predicting no change gives 0.44. That supports a large change's direction, and not its size. The other quantities are unchecked. No measured shift was compared for B. No measured shift was compared for Ca.", "limits": "There is no silicon channel, gate metal or fixed charge, and the layer was put at the interface by hand. The potentials have no explicit long-range electrostatics. PET-MAD's energies favour large dipoles more than r²SCAN's do, so it probably exaggerates differences between layers. The slab's free faces can set its gap. The melt's height is fixed by an assumed volume for each oxide, which the added thickness mostly repeats.", "note": "This is one small glass. Its step scatters from glass to glass by 0.6 to 1.2 V, depending on the layer, so only the mean of many is a prediction. A state's shares are as the DFT code divides it among the atoms, and another division would give other shares.", "zero_of_the_shifts": "The blank only adds HfO₂ to HfO₂, which should shift nothing, yet its vacuum step lies 0.26 ± 0.05 V from that of the stack with no layer, for an unknown cause. So the zero of these shifts is unsure by about that much, and those from the blank were mostly more negative than the measured ones.", "threshold_shift_of_all_cells_V": {"mean": -0.657, "standard_error": 0.076, "cells": 128, "mean_from_the_stack_with_no_layer": -0.392}, "r2SCAN": {"vacuum_step_hafnia_less_silica_eV": -0.79, "slab_gap_eV": 4.37, "highest_filled_state_shares": {"O": 0.96, "Si": 0.0, "Hf": 0.03, "B": 0.0, "Ca": 0.01}, "lowest_empty_state_shares": {"O": 0.39, "Si": 0.0, "Hf": 0.61, "B": 0.0, "Ca": 0.0}, "threshold_shift_V": -0.817, "largest_force_left_eV_per_angstrom": 0.054, "dopants": {"B": {"effective_coordination_number": 2.96, "oxygen_bond_angstrom": 1.367, "share_of_its_oxygens_on_Si": 0.25, "share_of_its_oxygens_on_Hf": 0.58}, "Ca": {"effective_coordination_number": 5.32, "oxygen_bond_angstrom": 2.375, "share_of_its_oxygens_on_Si": 0.33, "share_of_its_oxygens_on_Hf": 0.61}}, "Si_O_Si_bridges": 43, "oxygens_on_one_Si": 10, "O_O_bonds": 0}, "structure_from_the_learned_potentials": {"cell_angstrom": [10.5, 10.5, 28.0], "elements": "O O O Si O Si O Si O O O Si Si O Si O Si O O Si O O O Si Si O O O Si Si O Si O Si O Si O Si O Si O O Si O Si O O O O Si O O O O O O O O O O Si O Si O Si O O O O O Si O Hf Hf O Hf O O O O O O Hf O Hf Hf O Hf O Hf O O O O O Hf Hf Hf O O Hf O Hf O O O O Hf Hf O O O Hf O O O Hf O O Hf O O O Hf O O O O O O Hf O Hf O O O Hf O O Hf O O Hf O B O O Ca Ca O O O Ca O O O O B O B B Ca", "tags": "111010011010001111101001000000111001010101100100101101010011110010001110222112122122121111221112111212121121212122121122212221212111212212121221111111111111111111", "positions_angstrom": [[2.585, 5.658, 9.646], [3.319, 1.514, 11.618], [4.608, 0.326, 9.612], [3.048, 6.274, 8.238], [9.108, 5.105, 12.722], [3.704, 4.766, 5.772], [3.866, 1.414, 7.283], [3.47, 0.055, 10.758], [9.827, 9.878, 18.225], [5.513, 8.206, 5.158], [8.274, 6.752, 10.871], [8.765, 9.824, 6.09], [5.03, 0.634, 8.1], [2.208, 0.648, 5.334], [0.113, 0.827, 18.206], [3.855, 9.482, 11.829], [5.626, 7.122, 8.779], [0.028, 8.435, 12.113], [8.421, 1.55, 9.665], [8.962, 6.721, 6.282], [4.657, 3.54, 10.757], [8.94, 5.704, 7.561], [10.147, 10.12, 5.246], [2.69, 5.706, 11.237], [7.987, 1.631, 8.077], [7.657, 6.452, 5.311], [0.04, 3.918, 8.718], [5.44, 9.821, 7.208], [5.764, 9.775, 5.601], [8.961, 4.293, 8.358], [2.375, 4.218, 11.828], [7.238, 7.956, 11.108], [0.431, 1.33, 8.742], [3.611, 1.467, 5.682], [2.461, 5.691, 5.169], [5.364, 4.982, 10.935], [8.666, 0.412, 7.28], [9.034, 1.799, 11.18], [1.766, 6.825, 7.416], [0.878, 10.287, 8.877], [6.324, 6.992, 7.355], [8.356, 4.432, 9.887], [3.135, 2.994, 10.991], [6.371, 1.542, 8.15], [6.106, 6.777, 5.75], [9.851, 0.462, 11.723], [8.414, 3.063, 7.428], [5.112, 5.533, 5.346], [2.136, 10.216, 9.888], [1.471, 6.856, 5.807], [6.272, 8.156, 9.828], [10.234, 9.374, 9.608], [4.819, 0.511, 5.006], [4.215, 8.784, 15.664], [8.879, 8.308, 6.686], [6.687, 4.868, 11.832], [3.632, 4.993, 7.393], [3.628, 3.132, 5.36], [1.939, 7.067, 11.648], [10.38, 2.742, 10.969], [9.734, 9.477, 11.146], [5.668, 5.653, 9.5], [1.202, 9.896, 5.752], [1.726, 8.403, 5.273], [8.237, 5.194, 11.348], [1.096, 9.805, 7.357], [4.09, 7.516, 8.436], [7.354, 10.024, 5.274], [7.965, 2.311, 12.242], [2.267, 2.85, 9.653], [0.659, 2.709, 9.544], [10.402, 6.494, 5.54], [4.056, 9.376, 22.56], [9.313, 9.371, 22.572], [5.203, 0.623, 22.994], [3.051, 9.208, 18.928], [9.47, 4.89, 18.427], [0.276, 2.371, 21.176], [6.878, 8.625, 17.021], [5.528, 5.875, 21.175], [5.199, 4.126, 22.99], [1.672, 7.641, 19.334], [4.052, 5.872, 22.56], [8.059, 2.371, 20.989], [2.673, 0.741, 16.642], [1.394, 0.623, 21.458], [5.514, 2.489, 17.994], [9.771, 6.322, 14.546], [9.935, 7.782, 15.9], [7.85, 5.944, 18.864], [0.279, 9.372, 21.177], [8.054, 5.874, 20.989], [3.82, 0.452, 18.295], [1.304, 5.985, 17.361], [1.715, 4.087, 19.151], [1.389, 7.622, 21.454], [5.635, 4.061, 16.708], [3.654, 2.633, 18.957], [6.768, 7.646, 19.413], [2.763, 0.628, 22.933], [0.368, 4.126, 17.497], [10.456, 7.617, 22.988], [0.337, 7.906, 17.653], [5.198, 7.623, 22.991], [6.771, 5.756, 17.11], [7.842, 0.667, 17.156], [8.017, 0.623, 22.951], [5.354, 7.318, 16.641], [4.053, 2.372, 22.562], [5.826, 3.488, 14.881], [2.802, 5.869, 20.971], [0.936, 6.919, 13.7], [1.39, 4.121, 21.455], [2.808, 9.384, 20.972], [4.298, 4.452, 19.129], [5.534, 9.376, 21.181], [7.6, 2.267, 18.728], [7.041, 4.119, 19.381], [2.759, 4.124, 22.928], [9.311, 2.368, 22.572], [0.274, 5.87, 21.172], [7.718, 2.967, 16.696], [8.013, 7.623, 22.946], [6.644, 4.123, 21.471], [10.456, 4.12, 22.99], [7.853, 1.358, 14.887], [2.806, 2.37, 20.971], [9.166, 7.558, 18.671], [2.76, 7.625, 22.923], [6.906, 0.5, 19.43], [7.825, 9.278, 18.687], [10.019, 4.644, 15.574], [9.308, 5.869, 22.571], [4.153, 7.658, 18.384], [8.013, 4.122, 22.945], [8.063, 9.38, 20.99], [2.971, 5.845, 18.652], [10.46, 0.62, 22.992], [1.368, 0.651, 19.272], [6.648, 0.624, 21.475], [0.69, 1.159, 16.701], [5.533, 2.373, 21.182], [6.643, 7.624, 21.472], [4.172, 5.597, 16.804], [0.927, 7.488, 12.482], [8.13, 9.257, 11.295], [2.831, 2.681, 17.141], [8.226, 3.477, 14.208], [5.832, 1.582, 13.584], [9.724, 2.17, 18.515], [1.899, 9.311, 17.279], [3.925, 0.586, 15.083], [7.991, 9.54, 15.256], [6.344, 7.658, 12.451], [5.762, 6.899, 14.601], [4.254, 5.961, 11.693], [5.868, 9.919, 14.361], [4.717, 9.923, 15.065], [8.05, 7.367, 14.097], [7.789, 1.643, 16.205], [6.745, 7.26, 13.75], [4.117, 7.892, 13.206]]}, "structure_after_r2SCAN": {"cell_angstrom": [10.5, 10.5, 28.0], "elements": "O O O Si O Si O Si O O O Si Si O Si O Si O O Si O O O Si Si O O O Si Si O Si O Si O Si O Si O Si O O Si O Si O O O O Si O O O O O O O O O O Si O Si O Si O O O O O Si O Hf Hf O Hf O O O O O O Hf O Hf Hf O Hf O Hf O O O O O Hf Hf Hf O O Hf O Hf O O O O Hf Hf O O O Hf O O O Hf O O Hf O O O Hf O O O O O O Hf O Hf O O O Hf O O Hf O O Hf O B O O Ca Ca O O O Ca O O O O B O B B Ca", "tags": "111010011010001111101001000000111001010101100100101101010011110010001110222112122122121111221112111212121121212122121122212221212111212212121221111111111111111111", "positions_angstrom": [[2.582, 5.632, 9.623], [3.311, 1.558, 11.614], [4.609, 0.356, 9.614], [3.048, 6.274, 8.238], [9.149, 5.032, 12.553], [3.704, 4.766, 5.772], [3.866, 1.414, 7.283], [3.459, 0.108, 10.746], [9.707, 9.697, 17.865], [5.513, 8.206, 5.158], [8.258, 6.74, 10.77], [8.765, 9.824, 6.09], [5.03, 0.634, 8.1], [2.208, 0.648, 5.334], [-0.007, 0.643, 17.817], [3.853, 9.554, 11.824], [5.628, 7.151, 8.77], [0.035, 8.471, 12.154], [8.457, 1.506, 9.633], [8.962, 6.721, 6.282], [4.638, 3.578, 10.753], [8.94, 5.704, 7.561], [10.147, 10.12, 5.246], [2.657, 5.732, 11.209], [7.987, 1.631, 8.077], [7.657, 6.452, 5.311], [0.04, 3.918, 8.718], [5.44, 9.821, 7.208], [5.764, 9.775, 5.601], [8.961, 4.293, 8.358], [2.341, 4.253, 11.82], [7.245, 7.964, 11.024], [0.445, 1.343, 8.706], [3.611, 1.467, 5.682], [2.461, 5.691, 5.169], [5.341, 5.018, 10.947], [8.666, 0.412, 7.28], [9.024, 1.805, 11.146], [1.766, 6.825, 7.416], [0.879, 10.303, 8.871], [6.324, 6.992, 7.355], [8.29, 4.39, 9.837], [3.115, 3.038, 10.991], [6.371, 1.542, 8.15], [6.106, 6.777, 5.75], [9.828, 0.482, 11.748], [8.414, 3.063, 7.428], [5.112, 5.533, 5.346], [2.138, 10.256, 9.876], [1.471, 6.856, 5.807], [6.32, 8.237, 9.728], [10.249, 9.392, 9.625], [4.819, 0.511, 5.006], [4.171, 8.747, 15.494], [8.879, 8.308, 6.686], [6.676, 4.9, 11.83], [3.632, 4.993, 7.393], [3.628, 3.132, 5.36], [1.93, 7.142, 11.518], [10.384, 2.726, 10.95], [9.746, 9.499, 11.162], [5.673, 5.706, 9.528], [1.202, 9.896, 5.752], [1.726, 8.403, 5.273], [8.205, 5.187, 11.259], [1.096, 9.805, 7.357], [4.09, 7.516, 8.436], [7.354, 10.024, 5.274], [7.88, 2.345, 12.088], [2.267, 2.865, 9.646], [0.663, 2.707, 9.531], [10.402, 6.494, 5.54], [3.904, 9.177, 22.186], [9.16, 9.172, 22.199], [5.05, 0.424, 22.62], [2.916, 9.026, 18.572], [9.361, 4.681, 18.172], [0.124, 2.172, 20.802], [6.85, 8.464, 16.655], [5.376, 5.676, 20.802], [5.046, 3.927, 22.616], [1.541, 7.464, 18.975], [3.9, 5.674, 22.186], [7.906, 2.172, 20.616], [2.561, 0.53, 16.258], [1.241, 0.424, 21.084], [5.383, 2.247, 17.669], [9.721, 6.168, 14.309], [9.847, 7.718, 15.562], [7.741, 5.748, 18.52], [0.127, 9.174, 20.803], [7.901, 5.676, 20.615], [3.673, 0.266, 17.938], [1.16, 5.803, 17.015], [1.588, 3.893, 18.802], [1.236, 7.423, 21.08], [5.435, 3.918, 16.475], [3.505, 2.4, 18.596], [6.622, 7.452, 19.02], [2.61, 0.429, 22.559], [0.217, 3.91, 17.193], [10.303, 7.419, 22.614], [0.221, 7.733, 17.32], [5.046, 7.425, 22.617], [6.643, 5.585, 16.786], [7.733, 0.521, 16.805], [7.864, 0.425, 22.577], [5.294, 7.185, 16.42], [3.901, 2.174, 22.188], [5.629, 3.37, 14.638], [2.649, 5.671, 20.597], [0.946, 6.756, 13.538], [1.237, 3.922, 21.081], [2.655, 9.185, 20.599], [4.171, 4.234, 18.648], [5.381, 9.177, 20.807], [7.444, 2.076, 18.383], [6.871, 3.938, 19.004], [2.606, 3.926, 22.555], [9.158, 2.17, 22.198], [0.121, 5.671, 20.798], [7.577, 2.83, 16.393], [7.861, 7.425, 22.572], [6.492, 3.925, 21.098], [10.303, 3.921, 22.616], [7.748, 1.269, 14.561], [2.654, 2.172, 20.598], [9.048, 7.365, 18.324], [2.607, 7.426, 22.549], [6.775, 0.296, 19.067], [7.725, 9.092, 18.346], [9.851, 4.498, 15.338], [9.155, 5.67, 22.197], [4.032, 7.476, 18.1], [7.86, 3.924, 22.572], [7.91, 9.182, 20.616], [2.833, 5.666, 18.264], [10.307, 0.421, 22.619], [1.23, 0.466, 18.899], [6.496, 0.426, 21.101], [0.572, 0.938, 16.31], [5.38, 2.174, 20.808], [6.491, 7.425, 21.098], [4.021, 5.495, 16.46], [0.927, 7.473, 12.404], [8.15, 9.238, 11.31], [2.688, 2.464, 16.786], [7.985, 3.466, 14.051], [5.684, 1.454, 13.337], [9.614, 1.988, 18.123], [1.78, 9.118, 16.915], [3.912, 0.497, 14.767], [8.005, 9.436, 14.956], [6.278, 7.634, 12.293], [5.636, 6.78, 14.381], [4.214, 5.985, 11.676], [5.852, 9.788, 14.136], [4.712, 9.843, 14.841], [7.955, 7.129, 13.895], [7.671, 1.517, 15.878], [6.65, 7.127, 13.564], [4.066, 7.899, 13.114]]}, "run_times": ["melt and quench of 2 cells with the learned potential PET-MAD, 64 runs (162 atoms): 2,116 to 6,489 s each on 4 vCPUs (AMD EPYC, Intel Xeon).", "r²SCAN relaxation, 128 runs (162 atoms): 113 to 1,052 s each on 16 vCPUs (AMD EPYC, Intel Xeon).", "HSE06 single point, 4 runs (162 atoms): 430 to 796 s each on 16 vCPUs (AMD EPYC, Intel Xeon)."]}